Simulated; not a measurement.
{"property": "capture of carriers at a defect's level", "host": "α-Al₂O₃", "formula": "Al2O3", "space_group": "R-3c", "defect": "Mg on a site of Al next to Si on a site of Al", "symbol": "Mg_Al–Si_Al", "level": "(-1/-2)", "method": "Every value is calculated by DFT, and not measured, in our plane-wave PAW DFT code. Each is under its method's name: the screened hybrid HSE06; DD-r²SCAN, which is r²SCAN with a share of 1/ε∞ = 0.322 of unscreened exact exchange; the middle-range hybrid HISS; or plain r²SCAN, whose gap is too narrow. The cell has 190 sites, on r²SCAN's lattice, with one mean-value k-point and smooth cutoffs centred on 510 eV (HSE06 and HISS) and 540 eV (DD-r²SCAN and r²SCAN). Each charge's start came from a search of many sites, shapes and spins in r²SCAN and HSE06, on an earlier build. HSE06 relaxed those starts. To find two states that a downhill path joins, one charge's structure is then given the other charge and relaxed. Each method relaxed both states at those spins, and followed each along the line through the minima, with closed shells kept unpolarised. Lower electronic states were searched for at both minima's structures, and not at the other points. The points take a looser SCF tolerance than the default, which moved a test's energy by under 0.2 meV. Where the carrier leaves its orbital on the defect, the difference of the two curves is extended as a straight line. Levels have Kumagai and Oba's correction (Phys. Rev. B 89, 195205), and count from that method's own band edges. The ions beyond the cell are added, as a second vibration that a point charge displaces, to the relaxation energies, Huang–Rhys factors, light, barriers and cross-sections. Cross-sections follow Alkauskas, Yan and Van de Walle (Phys. Rev. B 90, 075202), on each method's anharmonic curves. All take HSE06's electron–phonon coupling with the bands within 26 meV of the edge, uncorrected for the cell's charge, and a point charge's Sommerfeld factor at HSE06's harmonic mean mass. That analysis is by our own code. There is no spin–orbit coupling, dispersion term, vibrational entropy or narrowing of the gap by vibrations.", "lab_check": {"result": "This kind missed most of the marks that were set before it was compared with measurements. Only its levels passed. The figures are HSE06's, mostly for Si, Ge and GaN, and no gate oxide or silicon nitride was checked.", "levels": "Passed in HSE06 and DD-r²SCAN, and missed in the other two. 55 of 57 were found, and missed by 0.13 eV on average (10% of the gap), and by up to 0.67. DD-r²SCAN's missed by 0.13, HISS's by 0.18 and r²SCAN's by 0.28. Differences within a host missed by 0.14 eV, which is 90% of their mean size, though those over 0.2 eV had the right sign in 93% of pairs. The only three in oxides (Ga₂O₃ and ZnO) were all about 0.4 eV too shallow (34 to 71% of their depth). HSE06's gaps of GaN and AlN are 8% too narrow, and the other hybrids' 5 to 16% too wide. Oxides' gaps may be further off.", "relaxation_energies": "Missed. 20 were too large by 0.17 eV on average (53% of the measured mean), as an offset and not a factor, and the other hybrids' were larger still. In GaN about 0.07 eV of that comes from how the measured ones are defined. Changes within a host were good to 28%, and those over 0.1 eV had the right sign in 96% of pairs. Ten phonon energies were 37% too low, largely as they leave out the ions beyond the cell.", "light": "Missed. All 16 energies were too low, by 0.45 eV on average (17%; DD-r²SCAN's missed by 12% and HISS's by 11%) and by up to 1.3 in ZnO, though changes over 0.2 eV within a host all had the right sign. Ten widths in GaN were within 11% on average, but their order was unreliable.", "cross_sections": "Missed badly. 30 of 44 got a value. The 16 that release under three times their relaxation energy were off by a median factor of 10, and by up to 10⁵. The other 14 were off by a median factor of about 6,000, and by up to 10¹⁰ or more, nearly all too low, as were all 7 at attractive centres.", "barriers": "Missed. The cross-sections' own had a value for only 11, which missed by 0.02 eV on average, or as much as their size. Of the 16 classical barriers on the curves, 8 were under 0.1 eV, and the rest were 0.12 to 2.3 eV. So a high barrier or a small cross-section here doesn't show that the real capture is slow."}, "known_error": "A random sample, of 69 levels of 25 defects, was repeated in HSE06 in a cell about twice as large, at one k-point. In gaps over 2 eV the levels moved by 0.3% of the gap on average, the relaxation energies by 1.5% of their mean and the barriers by 5% of theirs. In narrower gaps those were 1.3%, 7% and 27%, the last mostly in a few cases. Cross-sections typically moved under twofold, but at worst by over 10⁵ (in Ge). By the later, fuller set of those repeats, about one in nine distances between the minima, and one in seven Huang–Rhys factors, moved by 10% or more. Searching 26 crossings in all coordinates changed their barriers by about 20% of their mean, and lowered 5 by over 0.1 eV. In a small cell, VASP's HSE06 repeated 172 sums of the two relaxation energies to 0.3% of their mean in the wider gaps, and to 0.5% in the narrower. In one more it ended in another electronic state, and was 55% higher. A barrier that rests on an extended curve is rough. Searching 61 defects again, with three times the random moves, found a lower state at 7 of their 183 stable charges (4%).", "definitions": "Q is the mass-weighted distance along the straight line from the higher charge's minimum (x = 0) to the lower's (x = 1). A charge's relaxation energy is its energy at the other's structure above its own minimum. Its phonon energy is from the cell's curvature along Q about that minimum, and its Huang–Rhys factor counts the phonons in its relaxation. A barrier on the curves is the least classical energy at which the two states meet, with the carrier at its band's edge. Tunnelling or a crossing off the line can make a real activation energy far lower, and a repulsive centre's field adds to it. Marcus's is (released − λ)²/4λ, for the mean relaxation energy λ, where the two are within twofold. A capture is inverted if it releases more than the final charge's relaxation energy. Light's energies are vertical ones, between the level and that band's edge. They're given where they lie in the gap and both charges keep the carrier on the defect, and don't show that it glows. A width is at half height, for a Gaussian. It takes one vibration along the line for all those in the cell, and so is narrower than they would give wherever soft and stiff ones both take part. A cross-section is for direct capture by many phonons alone, into one final structure, and is the coefficient over √(3kT/m), with the density-of-states mass. It leaves out capture through excited or hydrogen-like states, other vibrations, Auger capture and light, so a real one can be far larger. The carrier is taken to be in its band, though many oxides trap holes by themselves. A host's atom between the sites, with an empty site beside it, has sometimes just swung aside by about 1 Å, with its bonds whole. A small v is a vacancy.", "notes_with_values_in_HSE06_unless_they_name_another_method": ["Some of these results are doubtful; see the notes after them."], "band_gap_eV": {"HSE06": 8.11, "DD-r²SCAN": 10.15, "HISS": 9.45, "r²SCAN": 7.15}, "level_above_valence_band_eV": {"HSE06": 7.24, "DD-r²SCAN": 8.53, "HISS": 8.08, "r²SCAN": 6.61}, "distance_between_the_minima_u½Å": {"HSE06": 1.8, "DD-r²SCAN": 2.1, "HISS": 2.13, "r²SCAN": 1.84}, "longest_move_of_an_atom_Å": {"HSE06": 0.21, "DD-r²SCAN": 0.24, "HISS": 0.25, "r²SCAN": 0.22}, "part_of_each_relaxation_energy_from_ions_beyond_the_cell_eV": 0.39, "states": [{"charge": -1, "net_spin_μB": 1, "structure_in_HSE06": "One Si lies on a 6-fold site of Al, with 3 O at 1.68 to 1.73 Å. One Mg lies on a 6-fold site of Al, with 6 O at 1.94 to 2.09 Å. Those two atoms are 3.11 Å apart.", "relaxation_energy_eV": {"HSE06": 1.89, "DD-r²SCAN": 2.18, "HISS": 2.22, "r²SCAN": 1.89}, "phonon_energy_meV": {"HSE06": 63, "DD-r²SCAN": 60, "HISS": 60, "r²SCAN": 62}, "Huang_Rhys_factor": {"HSE06": 27.0, "DD-r²SCAN": 33.0, "HISS": 34.0, "r²SCAN": 28.0}}, {"charge": -2, "net_spin_μB": 0, "structure_in_HSE06": "One Si lies on a 6-fold site of Al, with 3 O at 1.74 to 1.83 Å. One Mg lies on a 6-fold site of Al, with 6 O at 1.94 to 2.09 Å. Those two atoms are 3.11 Å apart.", "relaxation_is_a_rough_one_from_an_extended_curve_in": "r²SCAN", "relaxation_energy_eV": {"HSE06": 1.64, "DD-r²SCAN": 1.9, "HISS": 1.95, "r²SCAN": 1.57}, "phonon_energy_meV": {"HSE06": 61, "DD-r²SCAN": 56, "HISS": 56, "r²SCAN": 59}, "Huang_Rhys_factor": {"HSE06": 24.0, "DD-r²SCAN": 30.0, "HISS": 31.0, "r²SCAN": 24.0}}], "electron_capture": {"reaction": "Mg_Al–Si_Al(-1) + e⁻ → Mg_Al–Si_Al(-2)", "centre": "repulsive", "energy_released_eV": {"HSE06": 0.88, "DD-r²SCAN": 1.62, "HISS": 1.37, "r²SCAN": 0.54}, "barrier_on_the_curves_eV": {"DD-r²SCAN": 0.01, "HISS": 0.05}, "Marcus's_barrier_eV": {"HSE06": 0.11, "DD-r²SCAN": 0.02, "HISS": 0.06, "r²SCAN": 0.2}, "absorbed_light_that_frees_the_carrier_eV": {"HSE06": 2.77, "DD-r²SCAN": 3.8, "HISS": 3.59, "r²SCAN": 2.44}, "direct_multiphonon_cross_section_at_300_K_cm²": {"HSE06": 5.3e-17, "DD-r²SCAN": 1.5e-15, "HISS": 4.2e-16, "r²SCAN": 2.7e-18}, "its_range_among_the_hybrids_in_decades": 1.5, "in_HSE06": {"coupling_eV_per_u½Å": 0.22, "coupling_taken_at": "Mg_Al–Si_Al(-2)", "Sommerfeld_factor_at_300_K": 0.011, "coefficient_at_300_K_cm³_per_s": 1e-09, "cross_section_cm²": {"150 K": 9.5e-18, "450 K": 1.5e-16}, "its_activation_energy_near_300_K_eV": 0.07}}, "hole_capture": {"reaction": "Mg_Al–Si_Al(-2) + h⁺ → Mg_Al–Si_Al(-1)", "centre": "attractive", "energy_released_eV": {"HSE06": 7.24, "DD-r²SCAN": 8.53, "HISS": 8.08, "r²SCAN": 6.61}, "barrier_on_the_curves_eV": {"HSE06": "over 2.5", "DD-r²SCAN": "over 2.5", "HISS": "over 2.5", "r²SCAN": "over 2.5"}, "Marcus's_barrier_eV": {"HSE06": "over 2.5", "DD-r²SCAN": "over 2.5", "HISS": "over 2.5", "r²SCAN": "over 2.5"}, "emitted_light_eV": {"HSE06": 5.35, "DD-r²SCAN": 6.35, "HISS": 5.86, "r²SCAN": 4.72}, "its_width_at_0_K_eV": {"HSE06": 0.86, "DD-r²SCAN": 0.89, "HISS": 0.9, "r²SCAN": 0.85}, "doubts_on_the_cross_section": "In HSE06 the capture releases over three times its relaxation energy, where one vibration gives far too little, and other routes usually take over. An attractive centre often captures much faster through its hydrogen-like states.", "direct_multiphonon_cross_section_at_300_K_cm²": {"HSE06": "under 1e-24", "DD-r²SCAN": "under 1e-24", "HISS": "under 1e-24", "r²SCAN": "under 1e-24"}, "in_HSE06": {"coupling_eV_per_u½Å": 0.033, "coupling_taken_at": "Mg_Al–Si_Al(-1)", "Sommerfeld_factor_at_300_K": 31.0}}, "agreement_between_methods": {"the_level_lies": {"in the gap's upper half": "HSE06, DD-r²SCAN, HISS and r²SCAN"}, "the_lower_barrier_on_the_curves_is": {"the electron's": "HSE06, DD-r²SCAN, HISS and r²SCAN"}, "the_electron's_capture_is": {"not inverted": "HSE06, DD-r²SCAN, HISS and r²SCAN"}, "the_hole's_capture_is": {"inverted": "HSE06, DD-r²SCAN, HISS and r²SCAN"}, "range_of_λ_among_the_hybrids_as_percent_of_its_mean": 16}, "atoms_in_HSE06": {"orbital_that_takes_the_carrier": "By Löwdin's projections at x = 0.5 and one k-point, which can make like atoms differ, it has 52% on Si1 (mostly s), 7% on O11 (mostly p), 7% on O10 (mostly p), 6% on O9 (mostly p) and 5% on O3 (mostly p), and 2% on the half of the atoms that is furthest from the defect.", "bonds_and_near_distances_that_change_most_Å_from_-1_to_-2": ["Al2–O13 1.925 → 2.025", "Al2–O12 1.929 → 2.026", "O3–Si1 1.733 → 1.828", "Al2–O14 1.925 → 2.019", "Al1–O3 1.982 → 1.890", "O2–Si1 1.728 → 1.805"], "columns": "atom | place at x = 0, in Å from the defect's middle | move to x = 1, in Å | moments at x = 0 and 1, in μB | Bader charges likewise", "nearest_atoms": ["Si1 | -1.20 -0.71 -0.68 | -0.01 0.00 -0.01 | 0.44 0.00 | 2.49 1.80", "Mg1 | 1.20 0.71 0.68 | -0.01 -0.01 0.00 | 0.00 0.00 | 1.74 1.74", "O1 | 0.36 -0.90 -0.09 | 0.03 -0.03 0.04 | 0.05 0.00 | -1.73 -1.74", "O2 | -2.09 -2.05 -0.05 | -0.03 -0.05 0.07 | 0.05 0.00 | -1.74 -1.75", "O3 | -1.92 0.73 -0.04 | -0.01 0.08 0.07 | 0.06 0.00 | -1.73 -1.75", "O4 | 2.95 0.82 -0.15 | 0.00 0.00 0.00 | 0.00 0.00 | -1.72 -1.72", "O5 | 0.18 2.14 -0.16 | 0.01 0.00 0.00 | 0.00 0.00 | -1.72 -1.72", "O6 | 1.95 1.98 2.11 | 0.00 0.00 0.00 | 0.00 0.00 | -1.72 -1.72", "O7 | 1.92 -0.63 2.11 | 0.01 0.00 0.01 | 0.00 0.00 | -1.72 -1.72", "O8 | -0.32 0.70 2.12 | 0.01 0.00 0.01 | 0.00 0.00 | -1.72 -1.72", "O9 | -0.39 -2.04 -2.40 | 0.10 -0.07 -0.10 | 0.08 0.00 | -1.69 -1.71", "O10 | -0.44 0.70 -2.40 | 0.02 0.12 -0.12 | 0.09 0.00 | -1.69 -1.72", "O11 | -2.79 -0.73 -2.42 | -0.13 -0.06 -0.16 | 0.10 0.00 | -1.69 -1.72", "Al1 | -1.17 2.06 1.23 | -0.01 0.00 0.01 | 0.01 0.00 | 2.59 2.59", "Al2 | -1.20 -0.69 -3.48 | -0.01 0.01 0.14 | 0.03 0.00 | 2.59 2.59", "O12 | -1.92 -2.19 -4.46 | 0.01 -0.02 -0.01 | 0.00 0.00 | -1.72 -1.72", "O13 | 0.46 -0.57 -4.46 | 0.01 0.02 -0.01 | 0.00 0.00 | -1.72 -1.72", "O14 | -2.13 0.68 -4.46 | -0.02 0.01 -0.01 | 0.00 0.00 | -1.72 -1.72"]}, "curves_in_HSE06": {"columns": "x | Q in u½Å | the cell's energy in eV above its own minimum, of Mg_Al–Si_Al(-1) | of Mg_Al–Si_Al(-2). Brackets mark a point that the curve leaves out, as one charge's electrons are changing their state there or before it, and a dash one that wasn't obtained.", "points": ["-1.94 | -3.49 | (3.235) | –", "-0.98 | -1.77 | 1.229 | (2.825)", "-0.62 | -1.12 | 0.585 | (2.368)", "-0.30 | -0.54 | 0.142 | (1.836)", "0.00 | 0.00 | 0.000 | 1.245", "0.25 | 0.45 | 0.097 | 0.755", "0.50 | 0.90 | 0.385 | 0.350", "0.75 | 1.35 | 0.855 | 0.089", "1.00 | 1.80 | 1.498 | 0.000", "1.31 | 2.37 | 2.538 | 0.144", "1.64 | 2.96 | 3.876 | 0.601", "1.98 | 3.57 | 5.498 | 1.399", "2.34 | 4.21 | 7.439 | 2.597"]}, "host_crystal": {"primitive_cell_Å": ["-4.7596 0.0000 0.0000", "2.3798 -4.1219 0.0000", "-2.3798 1.3740 4.3321"], "supercell_matrix": [[-2, -3, -1], [0, 2, -1], [3, 0, -1]], "nearest_image_Å": 12.7, "means_over_directions_in_r²SCAN": {"optical_permittivity": 3.1, "static_permittivity": 10.1, "mean_longitudinal_optical_phonon_meV": 108}, "masses_of_one_band_and_valley_in_HSE06": {"electron": {"density_of_states": 0.38, "harmonic_mean": 0.38}, "hole": {"density_of_states": 2.1, "harmonic_mean": 0.9}}}, "notes_on_the_results": {"notes_with_values_in_HSE06_unless_they_name_another_method": ["Mg_Al–Si_Al(-1) is never the lowest charge (a negative U), by at least 0.69 eV: 0 and -2 are equal at 7.34 eV from the valence band's edge.", "This Mg_Al–Si_Al(-2) lies 0.59 eV above the lowest that was found at that charge, and so is metastable. The level between the two charges' lowest states is at 6.65 eV from the valence band's edge.", "In the search for starts this pair at -2 lay above its separated parts at every Fermi level, so there it isn't bound, and would last only while they can't move."]}, "run_times": ["HSE06 relaxation and search for lower electronic states in our DFT code, 4 runs (190 atoms): 19 to 32 s each on one H100.", "HSE06 in our DFT code: both charges' relaxations, the points of both curves, and the searches for lower electronic states (190 atoms): 159 s on one H100.", "HSE06 relaxation of the perfect supercell, and band edges in the primitive cell, in our DFT code (190 atoms): 22 s on one H200.", "HSE06 electron–phonon couplings with the band edges in our DFT code (190 atoms): 155 s on one H100.", "DD-r²SCAN in our DFT code: both charges' relaxations, the points of both curves, and the searches for lower electronic states (190 atoms): 196 s on one H100.", "DD-r²SCAN relaxation of the perfect supercell, and band edges in the primitive cell, in our DFT code (190 atoms): 14 s on one H200.", "HISS in our DFT code: both charges' relaxations, the points of both curves, and the searches for lower electronic states (190 atoms): 196 s on one H100.", "HISS relaxation of the perfect supercell, and band edges in the primitive cell, in our DFT code (190 atoms): 28 s on one H200.", "r²SCAN in our DFT code: both charges' relaxations, the points of both curves, and the searches for lower electronic states (190 atoms): 755 s on 32 vCPUs (AMD EPYC 9755).", "r²SCAN relaxation of the perfect supercell, and band edges in the primitive cell, in our DFT code (190 atoms): 12 s on 32 vCPUs (AMD EPYC)."]}